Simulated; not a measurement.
{"formula": "NH4RbBr2", "space_group": "I4_1/amd", "property": "band gap", "method": {"name": "HSE06, without phonons or spin–orbit coupling, but for the values that name the coupling", "program": "dft"}, "notes": ["The change that spin–orbit coupling makes to the gap is from HSE06 made self-consistent with it."], "structure": {"origin_choice": 2, "cell": {"a": 6.838, "c": 13.892}, "sites": [["Rb", "4a", 0, 0.75, 0.125], ["N", "4b", 0, 0.25, 0.375], ["H", "16h", 0, 0.1267, 0.4168], ["Br", "8e", 0, 0.25, 0.1309]], "relaxed_in": "r²SCAN", "starting_structure": "a calculated one from the Alexandria database"}, "values": {"band_gap_eV": 5.27, "gap_type": "direct", "valence_top_at": "Γ", "conduction_bottom_at": "Γ", "least_direct_gap_eV": 5.27, "band_gap_with_spin_orbit_eV": 5.1, "least_direct_gap_with_spin_orbit_eV": 5.1}, "ground_state": {"method": "r²SCAN", "program": "dft", "energy_above_hull_meV_per_atom": 24, "band_gap_eV": 4.65, "magnetic_order": "none"}, "notes_on_the_results": {"on_the_method": {"known_error": "In our tests on ten ionic halides to which it gave 4 to 6 eV, HSE06 was 1.1 to 2.6 eV narrower than the measured band gap."}}, "run_times": {"this_property": ["HSE06 single point with band energies (16 atoms, 16 k-points, bands at 2 k-points): 13 s on 16 vCPUs (Intel Xeon).", "r²SCAN+SOC single point with band energies (16 atoms, 16 k-points, with a search for the band edges over many further k-points): 11 s on 16 vCPUs (Intel Xeon).", "HSE06+SOC single point (16 atoms, 16 k-points): 39 s on 16 vCPUs (AMD EPYC).", "Together these used 17 vCPU-minutes."]}}